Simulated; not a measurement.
{"formula": "CaMnO3", "space_group": "Pnma", "property": "refractive index and optical absorption", "method": {"name": "r²SCAN+U by independent particles, moved to HSE06's gap, without excitons, local fields, phonons or spin–orbit coupling", "program": "dft", "known_error": "We have no test on magnets, and in our tests on 54 other crystals with direct gaps over 1.2 eV, it missed the refractive index measured below the gap by 3% on average."}, "notes": ["In a magnet one shift for all transitions is crude, and those within an ion's own shell, which colour many such crystals, are missing.", "The onsets share the error of HSE06's gap. In our tests on 44 magnetic insulators of 3d metals, HSE06 missed the measured gap, mostly an edge of absorption, by 0.7 eV on average, and was usually too wide.", "Coordinates of k are in the reciprocal axes of the conventional cell.", "The remaining notes are on the crystal's structure and ground state.", "In our tests on oxides, the gap in r²SCAN with a U missed measured ones by 0.5 eV on average, and was about as often too wide as too narrow.", "r²SCAN+U can choose the wrong magnetic order, or give one to a crystal that really has none."], "values": {"refractive_index_at_long_wavelengths": 2.6, "electronic_permittivity": 6.77, "refractive_index_at_589_nm": 2.96, "refractive_index_at_589_nm_by_polarisation": {"along a": 2.97, "along b": 2.94, "along c": 2.96}, "birefringence_at_long_wavelengths": 0.019, "birefringence_at_589_nm": 0.028, "abbe_number": null, "onset_of_direct_absorption_at_1_per_μm_eV": 2.57, "onset_above_band_gap_eV": 0.02, "onset_of_direct_absorption_at_10_per_μm_eV": 2.66, "direct_absorption_at_589_nm_per_μm": 0, "efficiency_of_an_ideal_solar_cell_0.5_μm_thick_by_direct_absorption_percent": 11.2}, "structure": {"cell": {"a": 5.282, "b": 7.432, "c": 5.248}, "sites": [["Ca", "4c", 0.0385, 0.25, 0.4927], ["Mn", "4a", 0, 0, 0], ["O", "4c", 0.4876, 0.25, 0.5697], ["O", "8d", 0.2121, 0.5362, 0.7111]], "relaxed_in": "r²SCAN+U (U = 1.7 eV on Mn)", "starting_structure": "a calculated one from the Materials Project"}, "measured": ["The measured optical gap is 1.55 eV, at room temperature, from the onset of optical conductivity, taken here to be of the form with space group Pnma (quoted by Sotoudeh et al., arXiv:1610.07548, 2016).", "A measured optical gap includes the effect of vibrations, which usually narrow it, by as much as 1 eV in the widest gaps. The exciton's binding lowers it too, and only some calculations include that. It can lie above a calculated one where the gap is indirect or forbidden, or where it is read from a Tauc plot, which depends on the kind of transition that is assumed."], "ground_state": {"method": "r²SCAN+U", "program": "dft", "energy_above_hull_meV_per_atom": 12, "magnetic_order": "antiferromagnetic"}, "notes_on_the_results": {"notes": ["Every transition is moved up by 0.94 eV, which makes the least direct gap 2.55 eV, as in HSE06. That is also its band gap.", "The transition across r²SCAN+U's least direct gap, at the zone-boundary point k = (0.5, 0, 0.5), is forbidden or nearly so: its Kane energy 2|p|²/m is under 0.01 eV. The first transition at that point whose mean Kane energy is 1 eV or more lies 0.52 eV higher.", "The polarisations' onsets lie close together: their spread, from where one reaches 1 per μm to where all do, is 0.02 eV.", "Up to 10 eV, the mean ε₂, smoothed, has peaks of 8.5 at 3.2 eV and 7.6 at 5.1 eV.", "The mean index rises by 0.6638 from 656 to 486 nm, for an Abbe number of 3.0, which doesn't count, since the crystal absorbs at or near those wavelengths.", "Sunlight (AM1.5G) offers 5.6 mA/cm² above the band gap of 2.55 eV, of which a film 500 nm thick on a mirror, with no reflection at its front, absorbs 5.4. With only the radiative loss of a perfect absorber with that gap, a film's efficiency would be 11.2%."]}, "run_times": {"this_property": ["HSE06 single point with band energies (20 atoms, 32 k-points, bands at 5 k-points, spin-polarised): 2.9 min on 16 vCPUs (AMD EPYC).", "r²SCAN+U single point with independent-particle optics, 2 runs (20 atoms, 192 k-points, spin-polarised): 27 s (1 k-point for the optics, 67 empty bands) and 31 min (90 empty bands) on 16 vCPUs (AMD EPYC).", "Together these used 9.1 vCPU-hours."]}}